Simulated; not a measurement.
{"formula": "LaEuCoH6", "space_group": "F-43m", "property": "optical response and colour of a metal", "method": {"name": "r²SCAN", "program": "dft", "known_error": "In our tests on 21 metals, its reflectance near 633 nm missed the measured one by 4 percentage points in the median, but by 19 to 28 in copper, TiN and AuAl₂, and in an earlier test by 38 in VN."}, "notes": ["The spectrum is that of independent particles, without local fields or spin–orbit coupling. The free electrons' damping isn't calculated, but taken as 0.1 eV. The transitions between bands are smeared by 0.1 eV, and their lifetimes, which would smooth peaks and dips, are left out.", "A reflectance is a flat surface's at normal incidence, and the colour is that of its mirror reflection in daylight. They and ε are means over polarisations. The film is free-standing and has that mean ε, and the sunlight is AM1.5G. The sphere is far smaller than the wavelength, and a value for a range is a mean over photon energy. The dip is the lowest clear local minimum from 390 to 750 nm, and its place is only rough.", "The remaining notes are on the crystal's structure and ground state.", "r²SCAN can make the volume of a compound of divalent Eu 5% too small.", "r²SCAN can give a metal moments that are too large, or that the real one lacks, and can choose the wrong order.", "r²SCAN puts the magnetic metals Cr, Fe and Co too low in energy beside many of their compounds, so this crystal's energy above the hull may be too high."], "caution": "Some of these results are doubtful; see the notes after them.", "structure": {"cell": {"a": 7.292}, "sites": [["La", "4a", 0, 0, 0], ["Eu", "4b", 0.5, 0.5, 0.5], ["Co", "4c", 0.25, 0.25, 0.25], ["H", "24g", 0.0181, 0.25, 0.25]], "relaxed_in": "r²SCAN", "starting_structure": "a calculated one, made by putting other elements into a structure from the Materials Project or the Crystallography Open Database and relaxing it with the learned potential PET-OMat"}, "values": {"unscreened_plasma_energy_of_free_electrons_eV": null, "lowest_plasmon_eV": null, "interband_onset_eV": null, "reflectance_percent": {"450 nm": 19, "550 nm": 28, "633 nm": 27, "650 nm": 27}, "permittivity_at_633_nm": {"ε1": 5.9, "ε2": 5.8}, "dip_in_reflectance": {"wavelength_nm": 440, "reflectance_percent": 18}, "interband_ε2": {"0.5 eV": 12, "0.75 eV": 8.5, "1 eV": 8.3, "1.25 eV": 7.3, "1.5 eV": 4.5, "2 eV": 5.7, "3 eV": 3.3, "5 eV": 3.3}, "colour_CIELAB": {"L*": 58, "a*": -4, "b*": 11, "C*": 12}, "sunlight_absorbed_by_an_opaque_piece_percent": 73, "daylight_through_a_10_nm_film_percent": 56, "absorption_of_a_small_sphere_in_water_um2_per_um3": {"400 to 700 nm": 14, "700 to 1350 nm": 7.3}, "mean_interband_ε2_from_800_to_2500_nm": 7.8}, "ground_state": {"method": "r²SCAN", "program": "dft", "energy_above_hull_meV_per_atom": 7, "magnetic_order": "ferromagnetic"}, "notes_on_the_results": {"notes": ["In this method it is a semimetal, whose few free carriers depend on how the Fermi level is smeared. Their plasma energy comes out about 0.3 eV, which is too rough to count as a value, and the plasmon gets none either.", "Up to 8 eV, the mean ε₂ of the transitions between bands has local peaks of 6.4 at 2.2 eV, 4.8 at 3.7 eV and 7.6 at 6.4 eV. It is already over 1 at 0.3 eV, the lowest energy that is looked at, so no onset is given.", "Between 0.5 and 5 eV, a small sphere of it in water absorbs with its most prominent peak at 3.92 eV, where its cross-section for each volume is 27 μm² per μm³ and ε is 3.0 + 3.7i. The sphere's plasmon needs ε₁ near −3.5 and a small ε₂.", "These are the figures of the magnetic order that is given, and can change much with that order. The plasma energy and colour can be far off if the moments are false. r²SCAN misplaces the f levels of La and Eu, so the transitions from or to them are unreliable.", "The remaining notes are on the crystal's structure and ground state.", "r²SCAN puts europium's filled 4f states too high, which often closes a gap, and then makes its magnetic order unreliable. In that functional the crystal's electrons nearly fill whole bands, so the real one may well be a semiconductor."]}, "run_times": {"this_property": ["r²SCAN single point with independent-particle optics (9 atoms, 8×8×8 k-mesh, 92 bands, k·p interpolation between the k-points, spin-polarised): 46 s on 4 vCPUs (Intel Xeon)."]}}